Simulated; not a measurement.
{"film": "HfN", "face": "HfN(100)", "precursor": "HfCpCl3", "co_reactants": ["(CH3)2NNH2"], "abbreviations": {"CpH": "cyclopentadiene, C5H6", "Cp": "cyclopentadienyl, C5H5"}, "about": "A calculated cycle of thermal atomic layer deposition (ALD), in growth on one face of the film itself, so it says nothing of nucleation on another material. Its values are calculated, and use a measurement only where they say so. The precursor and the process may never have been tried, and volatility wasn't calculated. * marks an adsorbed species, (g) a gas and (s) a solid. Formulas show which atoms are joined, and no multiple bonds.", "caveat": "In rev-vdW-DF2's tests of this slab with Cl, CO and an adatom, a finer k-mesh than the energies' moved an energy of adsorption by up to 0.02 eV (1.1%), a wider cell (where the site was the same) by 0.01 eV (0.6%), and more held layers by 0.07 eV (3.0%), where the percentages are of those energies' mean size. Its low work function can bring the program's warning of density in the vacuum, but 7.5 Å more vacuum moved the energies of NH₃, NH₂ and Br by at most 0.001 eV (0.1% of their binding). Vibrations are taken on a rigid slab, so by the reduced mass the stretch of a bond to one of its N, other than H's, can be a quarter or more too low.", "series": ["Thermal ALD on HfN(100) with (CH3)2NNH2, in which the metal's precursor changes", "Thermal ALD on HfN(100) from HfCpCl3, in which the co-reactant changes", "Thermal ALD from HfCpCl3 and (CH3)2NNH2, in which the film or its face changes"], "conditions": "HfCpCl3 at 10 Pa for 2 s, then (CH3)2NNH2 at 100 Pa for 10 s, each followed by 5 s in vacuum.", "method": {"slab": "The slab was cut from the crystal at rev-vdW-DF2's lattice (a = 4.529 Å), and is 6.9 Å thick, with its lowest 50% of atoms held and Hf and N outermost. In rev-vdW-DF2 it had the lowest surface energy of 6 endings with the film's own formula, of 6 low-index faces that aren't polar, each in its smallest cell.", "dft": "Plane-wave PAW DFT in our DFT code. Each adsorbed fragment and each step was calculated alone on a slab about 11 to 14 Å wide. Learned potentials proposed poses and paths, and rev-vdW-DF2 gave the structures and the adsorbates' harmonic vibrations. r²SCAN+rVV10, optB88-vdW and RPBE are single points on those. optB88-vdW is close kin to rev-vdW-DF2, so their agreement shows little. RPBE has no dispersion, and can leave a molecule unbound on those structures, which acts as a false barrier to its landing, so its kinetics means little for bulky precursors.", "network": "The steps were listed by rule: the loss of each ligand, the scissions of small fragments, chosen transfers of H and of ligands, and the ways to volatile products. A step outside that list may be faster. A metal complex or silane that any of our cycles doses is taken only in the pose in which it lands, even where a step makes it on the face. Some have a form that is lower by 0.2 to about 2 eV, so such a step can be far too slow. A larger ligand breaks down only by the one or two routes that a rough search with the learned potential PET-MAD found easiest, and takes H in one order. That choice matters: for one Ru precursor, adding other cycles' carbon fragments cut the growth 7 to 600 times, and the precursor's own deposition thousands of times. On a nitride the metal can also take one NH3, or a fragment of it, which may have fewer H as ligands leave. It keeps that while its other ligands leave in one assumed order. The metal and its N then join a nitride as at a kink, bare or with one adsorbed O, or in the further run with one halogen, and nitrides can grow in every run. No N bridges two adsorbed metal atoms, and the slab's own N can be bonded to, but leaves only by way of the solid. An amine or a hydrazine gives the metal N only by breaking on the face. For crowding, species with only N, H and the metal count as a co-reactant's, whichever reactant brought their N.", "rates": "Harmonic transition-state theory, on the adsorbates' own modes less a saddle's lowest, with those under 50 cm⁻¹ raised to that, and ideal gases with their full entropy. There's no tunnelling, and equivalent paths count once. Diffusion and a molecule's landing in its adsorbed state are assumed to have no barrier. An atom joins or leaves a solid, with no barrier, as a bare adatom. On a flat face a lone one usually lies well above the solid, so the last ligand may leave more easily at a real step or island. A metal atom can also do so with one of the face's O, as at a kink, and in a further run with one halogen. Either can give etching, which may or may not be real. Where DFT's layers of a compound film's own elements, or of Al or Zn, gather into islands, atoms also pass straight between those and the solids, which can speed etching as well as growth, though a step's values are a lone adatom's. Other atoms first have to leave theirs.", "simulation": "Our own mean-field rate equations, with 15 sites a nm² and nothing fitted to measurements, ran from the clean face for up to 100 cycles. Residues can go on building up for thousands, so even a growth that isn't marked as still changing may later fall, or stop. By-products never return, one with a metal, Si or B but no C or H leaves no faster than its vapour pressure in that functional allows (where it isn't also a reactant, and the calculated solids and 100 Pa of O2 can make it up; RPBE's is often many powers of ten above the others', and can give false etching), and the face keeps its structure. In a cycle, residues stay on top and block the face, and a solid that their chemical potentials favour is only noted. The precursor was also run by itself, on the steps that all its cycles on this face share, and once more with its metal's carbides, nitrides, oxides and phosphides free to grow and one atomic layer of the film within reach. Any carbon of its own can also become graphite, with no barrier, in a third such run, and in no other. In those three its own O, and its N except on a nitride, are crowded as its other fragments are. No other solid has a surface of its own, so the model can miss the growth of an oxide that ends a real window. The cycles ended sooner only where they repeated exactly, or were very slow to integrate. Any others are marked as still changing if their deposit varied by over 5% plus 0.005 atoms a nm² in the last 30, unless they swing. A swing's mean can depend on the time steps. The metal and each calculated compound of the film's two elements can grow, with no barrier to nucleation or to mixing, though a bare metal atom reaches a compound only through its pure solid, and one atomic layer of the earlier film can react in each cycle, or in the whole of a reactant's run by itself. Many windows rest on that depth. Bare foreign adatoms that are under 1e-20 a site name no solid, unless the face also holds islands of them, or bare carbon chains.", "crowding": "A fragment's binding weakens as in DFT's layers of it, or of one with the same two or more atoms other than H, and steeply beyond the densest, which a small cell can make too sharp for a large ligand. Any other, and NH3, is raised by the layer's spreading pressure times its van der Waals footprint, and if it's volatile by at most its binding. Any attraction in DFT's layers is left out, unless single atoms gather into islands. A gas with a calculated vapour pressure counts as volatile above 1e-4 Pa, a sharp switch that can itself start or stop the growth. Only this cycle's own layers lend their curves, so another cycle on this face may crowd the same fragment differently. A molecule that may lie on top of the layer takes almost no room, so one that evaporates slowly can pile up past a layer. A metal complex's saddle is raised as its reactants are, and any other by the mean of its two sides. There are no hydrogen bonds between unlike species, so NH3 and H2O are hindered too much. In 5678 of our rev-vdW-DF2 calculations of a fragment or a saddle in a layer of another, made after this rule was chosen, the mean rise was 0.52 eV, and 0.80 eV by this rule, whose mean error was 0.50 eV (77% of the rises' mean size). 40% of those layers were of O, CO, Cl or F, and 75% on pure metals. A full layer can jam, since a step's products need their whole size in it, which can give a false lack of growth. Growth can be very sensitive to those sizes: making one residue 7% smaller cut one cycle's a hundredfold, and giving fragments that differ only in H their own sizes, in place of one, moved some onsets by over 200 K, in several functionals alike. The model also assumes that H crowds only H, that bare metal atoms crowd only each other, that a co-reactant's own O, N, halogen, Si, B, Al or Zn species crowd only each other (but for O beside a halide or oxide precursor), and that all the rest crowd each other. In DFT's layers those groups do crowd each other. The assumption stands in for a real layer's defects and for reactions on top of it, so the groups' amounts can add up to more than a real face holds. One further run has a single group. Where a layer was calculated in two cells, and its lone fragment binds more strongly in the wider one than in the narrower, that gain is left out, as is any smaller repulsion."}, "checks_against_measurements": ["This model missed our pass mark against published processes (70% of each outcome right, and temperatures within 50 K, better than guessing their median and 75% in order). So did an earlier version, whose cases guided its changes. It ran at its own doses, on flat faces, and is fitted to no case, but wasn't built blind to any. Growth counted, self-limited or not, at any temperature that the paper tried, unless one foreign solid stayed favoured. The figures are rev-vdW-DF2's. Its new cases are too few for a pass. Of 6 processes that grew the metal, it grew it in 3, but all of those are just old cases with one more dose. In 6 that grew an oxide or a nitride, it grew no metal, but nothing else either. For 7 precursors, its temperatures of decomposition were a mean 219 K from the published ones (42% of the absolute temperature; +162 K with its sign), or 120 K (23%; +40 K) if their carbon can become graphite, against 85 K for guessing their median. Many of the published ones are only upper bounds, and one is disputed. On the old cases, which are no test of the changes, it grew the metal in 19 of the 24 that did (RPBE in 4, and rev-vdW-DF2 in 2 if every adsorbate crowds every other), and wrongly in 3 of the 11 that didn't. It was off by 78 K (16%; +58 K) in 18 lowest reported temperatures of growth, against 47 K for guessing, and by 267 K (50%; +255 K) in 8 of decomposition, or 126 K (24%; +37 K) with graphite, against 86 K. Temperatures outside 50 to 650 °C count as those ends, and without graphite 9 of the 15 precursors didn't decompose below 650 °C. Most of the processes that grew the metal burn the ligands of Ru, Rh or Ir, and none confirms the model's growth from a chloride, or of a silicide or an aluminide.", "The model also missed our pass mark on published processes for Co, Cu, Ni, Pt, W and four nitrides, with no silicide or aluminide among them. They were listed beforehand, but the model was then changed after runs on closely related cycles, and a few weren't calculated. In rev-vdW-DF2 it grew the metal in 13 of 15 that did (7 if every adsorbate crowds every other, and 4 in RPBE), though two of those were only a Cu precursor's own decomposition. The count stayed at 13 until more of nitrogen's steps were added, which made it 14, but that came after these results had been seen, so the gain is no test. It grew the metal in just 2 of 12 more that had been set aside as poorer tests. It grew a conducting nitride in 2 of 10 that did, and only from 450 °C. Of 28 that gave an oxide, another nitride or nothing, it wrongly grew the conductor in 11 (4 with that crowding), and nothing in 14. With O₂ or O₃ as the only co-reactant, all 12 processes of Co, Cu, Ni and W really gave oxides, but it gave the metal in 7. It was off by a mean 122 K (23% of the absolute temperature; +89 K with its sign) in 11 lowest reported temperatures of growth, most of all on the nitrides, against 79 K for guessing their median. In 11 temperatures of decomposition, many only bounds and none on Cu or Ni, it was off by 264 K (51%; +264 K), or 135 K (26%; +84 K) with graphite, against 66 K. Those figures count as 650 °C the 2 that didn't grow below that, and the 7 that didn't decompose (1 with graphite).", "Against the tabulated enthalpies of 26 whole reactions of 12 precursors (halides, carbonyls and RuO₄), for each molecule of precursor, the mean absolute error was 1.57 eV (47% of the mean size) in rev-vdW-DF2, 1.59 (47%) in r²SCAN+rVV10, 1.94 (57%) in optB88-vdW and 1.76 (52%) in RPBE. Every one was too far uphill in every method, so the methods' spread doesn't show this error. VASP repeated three of them in all but RPBE, and was a further 0.05 to 0.36 eV uphill (2% to 13% of the error). In rev-vdW-DF2, 93 differences between them of over 0.3 eV (5.1 on average) were 15% off, and 95% had the right sign. So rev-vdW-DF2 missed our pass mark (0.5 eV and 15%). For 3 that burn two precursors' ligands, the mean absolute error was 5.53 eV (8.9% of the mean size) in rev-vdW-DF2, 4.46 (7.1%) in r²SCAN+rVV10, 5.67 (9.1%) in optB88-vdW and 4.88 (7.8%) in RPBE. So rev-vdW-DF2 missed our pass mark (the same).", "Against 15 barriers of small molecules on Ru, Rh, Ir and NiAl, derived from measurements (three are those of functionals that match molecular beams, one of them RPBE), the mean absolute error was 0.41 eV (46% of the mean size) in rev-vdW-DF2, 0.50 (55%) in r²SCAN+rVV10, 0.35 (39%) in optB88-vdW and 0.16 (18%) in RPBE. On average rev-vdW-DF2 put the 7 from the gas 0.56 eV (77%) too low, the 5 splittings on the surface 0.29 eV (31%) too low and the 3 recombinations 0.28 eV (22%) too high. In rev-vdW-DF2, 29 differences between them of over 0.2 eV (0.87 on average) were 58% off, and 86% had the right sign. So rev-vdW-DF2 missed our pass mark (0.2 eV and 25%, with differences under 50% off and 85% right in sign). RPBE met it. Trends between faces are barely tested. No measured case had a halogen, a precursor or a large ligand, or was on Mo or a silicide.", "Against 9 binding energies of H, O and small molecules on Ru, Rh and Ir, derived from measurements, the mean absolute error was 0.33 eV (29% of the mean size) in rev-vdW-DF2, 0.49 (43%) in r²SCAN+rVV10, 0.33 (29%) in optB88-vdW and 0.29 (25%) in RPBE. In rev-vdW-DF2, all of them were too strong. RPBE's error is mostly that of NH₃ and two alkanes, which it binds too weakly or not at all. In rev-vdW-DF2, 7 differences between them of over 0.2 eV (0.61 on average) were 25% off, and 100% had the right sign. So rev-vdW-DF2 missed our pass mark (0.2 eV and 25%, with differences under 50% off and 85% right in sign). Trends between faces are barely tested. No measured case had a halogen, a precursor or a large ligand, or was on Mo or a compound."], "this_network": {"fragments": 121, "steps": {"with a saddle": 210, "with no saddle on their lowest proposed path": 7, "with an estimated top": 21, "dropped, since a fragment of theirs falls apart by itself": 2, "left out for want of a value": 3}, "layers": 15, "left_out": ["Hf(NH3)CpCl2* → Hf(HCl)(NH2)CpCl*", "HfCp(NH)Cl* + H* → HfCp(NH)* + HCl*", "HfCl2* + H* → HfCl* + HCl*"]}, "how_steps_are_given": "Each functional's list is the reaction energy and the barrier (electronic, in eV), and log10 of the rate constant per second at 200, 300 and 400 °C. All are for the bare face, and count from reactants that lie apart, so crowding changes them. A rate is the constant times each reactant's coverage, and a landing's is for one site at its dose's pressure. The bonds and the prefactor are rev-vdW-DF2's, and the prefactor goes with the electronic barrier at 300 °C. The lists of fastest steps rank only scissions, chosen transfers and desorption, and not additions or most other reverse steps, which may be faster.", "cycle": {"simulation": "rev-vdW-DF2's at 450 °C", "outcome": "self-limited growth, off the film's composition, with solid C favoured", "its last cycle's balance for each Hf atom, to two figures, without traces but with side reactions, which an endless supply of gas can make huge": "1.1 HfCpCl3(g) + 1.5e+06 (CH3)2NNH2(g) → 0.33 Hf3N4(s) + 0.11 HfCl4(g) + 1.1 CpH(g) + 4.8 HN(CH3)2(g) + 1.5e+06 CH3NCH2(g) + 2 C2H4(g) + 8700 CH2NH(g) + 10000 HCN(g) + 590000 H2(g) + 190000 N2(g) + 260 CH3(g) + 320 CH4(g) + 2.9 HCl(g) + 1.1e+06 NH3(g)", "route": "One closed route along that cycle's net flows, for one unit of Hf3N4. Others run beside it, so its net reaction needn't be the balance.", "net": {"reaction": "3 HfCpCl3(g) + 11/2 (CH3)2NNH2(g) → Hf3N4(s) + 3 CpH(g) + 11/2 CH3NCH2(g) + 3/2 H2(g) + 1/2 N2(g) + 9 HCl(g) + 1/2 NH3(g)", "electronic energy, and free energy at 200, 300 and 400 °C with each gas at 1 bar, in eV": {"rev-vdW-DF2": [7.34, -2.14, -3.71, -5.29], "r²SCAN+rVV10": [8.26, -1.22, -2.79, -4.37], "optB88-vdW": [7.2, -2.28, -3.85, -5.43], "RPBE": [7.36, -2.12, -3.69, -5.27]}, "agreement": "The functionals agree on the sign at 300 °C, where they differ by up to 1.06 eV, or 30% of its mean size."}, "doses": [{"dose": "HfCpCl3", "sum": "3 HfCpCl3(g) → 3 Hf(cyclo[CCHCHCHCH])Cl3* + 3/2 H2(g)", "steps": [{"step": "HfCpCl3(g) → HfCpCl3*", "times": "3", "rev-vdW-DF2": [-3.48, 0.0, 3.6, 3.6, 3.6], "r²SCAN+rVV10": [-4.06, 0.0, 3.6, 3.6, 3.6], "optB88-vdW": [-3.67, 0.0, 3.6, 3.6, 3.6], "RPBE": [-1.44, 0.0, 3.6, 3.6, 3.6]}, {"step": "HfCpCl3* → Hf(cyclo[CCHCHCHCH])Cl3* + H*", "times": "3", "rev-vdW-DF2": [-0.67, 1.0, 3.4, 5.0, 6.2], "r²SCAN+rVV10": [-0.95, 0.97, 3.7, 5.2, 6.3], "optB88-vdW": [-0.85, 1.0, 3.4, 5.0, 6.1], "RPBE": [-0.53, 1.08, 2.5, 4.3, 5.5], "bonds_at_the_saddle": "C–H 1.57 Å", "log10_prefactor": 13.8}, {"step": "2 H* → H2*", "times": "3/2", "rev-vdW-DF2": [0.57, 1.15, 0.9, 3.0, 4.5], "r²SCAN+rVV10": [0.92, 1.37, -1.5, 1.1, 2.9], "optB88-vdW": [0.73, 1.28, -0.5, 1.8, 3.5], "RPBE": [0.76, 1.35, -1.2, 1.3, 3.0], "bonds_at_the_saddle": "H–H 1.17 Å", "log10_prefactor": 13.1}, {"step": "H2* → H2(g)", "times": "3/2", "rev-vdW-DF2": [0.15, 0.15, 12.4, 12.5, 12.6], "r²SCAN+rVV10": [0.22, 0.22, 11.7, 11.9, 12.1], "optB88-vdW": [0.16, 0.16, 12.3, 12.5, 12.5], "RPBE": [-0.05, 0.0, 13.0, 13.1, 13.1], "log10_prefactor": 13.9}]}, {"dose": "(CH3)2NNH2", "sum": "3 Hf(cyclo[CCHCHCHCH])Cl3* + 11/2 (CH3)2NNH2(g) → Hf3N4(s) + 3 CpH(g) + 11/2 CH3NCH2(g) + 1/2 N2(g) + 9 HCl(g) + 1/2 NH3(g)", "steps": [{"step": "(CH3)2NNH2(g) → (CH3)2NNH2*", "times": "11/2", "rev-vdW-DF2": [-1.43, 0.0, 5.0, 5.0, 4.9], "r²SCAN+rVV10": [-1.62, 0.0, 5.0, 5.0, 4.9], "optB88-vdW": [-1.54, 0.0, 5.0, 5.0, 4.9], "RPBE": [-0.29, 0.0, 2.4, 2.1, 1.9]}, {"step": "(CH3)2NNH2* → CH3N(CH3)NH* + H*", "times": "11/2", "rev-vdW-DF2": [-0.84, 0.62, 7.7, 8.6, 9.2], "r²SCAN+rVV10": [-1.16, 0.58, 8.0, 8.8, 9.4], "optB88-vdW": [-1.01, 0.65, 7.3, 8.2, 8.9], "RPBE": [-1.01, 0.66, 7.2, 8.2, 8.9], "bonds_at_the_saddle": "N–H 1.39 Å", "log10_prefactor": 14.0}, {"step": "CH3N(CH3)NH* → N(CH3)2* + NH*", "times": "11/2", "rev-vdW-DF2": [-1.0, 0.79, 6.0, 7.4, 8.3], "r²SCAN+rVV10": [-1.3, 0.76, 6.3, 7.6, 8.5], "optB88-vdW": [-1.19, 0.7, 6.9, 8.1, 9.0], "RPBE": [-1.46, 0.74, 6.5, 7.8, 8.7], "bonds_at_the_saddle": "N–N 1.93 Å", "log10_prefactor": 14.3}, {"step": "N(CH3)2* → CH3NCH2* + H*", "times": "11/2", "rev-vdW-DF2": [0.17, 0.8, 4.2, 5.6, 6.5], "r²SCAN+rVV10": [-0.11, 0.85, 3.7, 5.1, 6.1], "optB88-vdW": [0.03, 0.78, 4.5, 5.8, 6.7], "RPBE": [0.11, 0.99, 2.2, 3.9, 5.1], "bonds_at_the_saddle": "C–H 2.09 Å", "log10_prefactor": 12.6}, {"step": "CH3NCH2* → CH3NCH2(g)", "times": "11/2", "rev-vdW-DF2": [1.97, 1.97, -3.6, 0.0, 2.5], "r²SCAN+rVV10": [2.43, 2.43, -8.5, -4.1, -1.0], "optB88-vdW": [2.15, 2.15, -5.5, -1.6, 1.1], "RPBE": [1.34, 1.34, 3.1, 5.5, 7.2], "log10_prefactor": 17.3}, {"step": "2 NH* → NH2* + N*", "times": "1/2", "rev-vdW-DF2": [0.31, 0.72, 5.0, 6.1, 6.9], "r²SCAN+rVV10": [0.36, 0.76, 4.6, 5.8, 6.7], "optB88-vdW": [0.39, 0.82, 3.9, 5.3, 6.2], "RPBE": [0.72, 1.11, 0.9, 2.7, 4.0], "bonds_at_the_saddle": "N–H 1.33 Å, N–H 1.31 Å", "log10_prefactor": 12.5}, {"step": "NH2* + NH* → NH3* + N*", "times": "1/2", "rev-vdW-DF2": [1.4, 1.4, -1.7, 1.1, 3.0], "r²SCAN+rVV10": [-2.9, 0.1, 2.2], "optB88-vdW": [1.45, 1.45, -2.3, 0.6, 2.6], "RPBE": [1.52, 1.52, -2.9, 0.0, 2.1], "bonds_at_the_saddle": "N–H 1.44 Å, N–H 1.26 Å", "log10_prefactor": 13.4}, {"step": "NH3* → NH3(g)", "times": "1/2", "rev-vdW-DF2": [1.07, 1.07, 4.5, 6.3, 7.5], "r²SCAN+rVV10": [1.17, 1.17, 3.4, 5.4, 6.7], "optB88-vdW": [1.11, 1.11, 4.1, 5.9, 7.2], "RPBE": [0.59, 0.59, 9.6, 10.5, 11.1], "log10_prefactor": 15.7}, {"step": "2 NH* → NHNH*", "times": "1/2", "rev-vdW-DF2": [0.41, -4.1, -1.3, 0.7], "r²SCAN+rVV10": [0.78, 1.85, -7.8, -4.4, -1.9], "optB88-vdW": [0.64, 1.66, -5.7, -2.7, -0.5], "RPBE": [0.83, 2.04, -9.8, -6.0, -3.3], "bonds_at_the_saddle": "N–N 1.93 Å", "log10_prefactor": 11.9}, {"step": "NHNH* → NHN* + H*", "times": "1/2", "rev-vdW-DF2": [0.34, 1.3, 0.6, 2.8, 4.3], "r²SCAN+rVV10": [0.17, 1.33, 0.3, 2.5, 4.1], "optB88-vdW": [1.3, 0.7, 2.8, 4.4], "RPBE": [0.28, 1.33, 0.4, 2.6, 4.1], "bonds_at_the_saddle": "N–H 1.61 Å", "log10_prefactor": 14.2}, {"step": "NHN* → N2* + H*", "times": "1/2", "rev-vdW-DF2": [-0.25, 0.89, 5.3, 6.6, 7.6], "r²SCAN+rVV10": [-0.19, 0.91, 5.1, 6.5, 7.5], "optB88-vdW": [-0.29, 0.9, 5.2, 6.6, 7.5], "RPBE": [-0.56, 0.93, 4.9, 6.3, 7.3], "bonds_at_the_saddle": "N–H 1.42 Å", "log10_prefactor": 14.5}, {"step": "N2* → N2(g)", "times": "1/2", "rev-vdW-DF2": [0.69, 0.69, 8.0, 9.2, 9.9], "r²SCAN+rVV10": [0.78, 0.78, 7.1, 8.4, 9.3], "optB88-vdW": [0.75, 0.75, 7.4, 8.7, 9.5], "RPBE": [0.34, 0.34, 11.7, 12.2, 12.5], "log10_prefactor": 15.2}, {"step": "Hf(cyclo[CCHCHCHCH])Cl3* + H* → HfCpCl3*", "times": "3", "rev-vdW-DF2": [0.67, 1.66, -5.8, -2.6, -0.4], "r²SCAN+rVV10": [0.95, 1.93, -8.5, -4.9, -2.4], "optB88-vdW": [0.85, 1.85, -7.7, -4.2, -1.8], "RPBE": [0.53, 1.61, -5.2, -2.2, 0.0], "bonds_at_the_saddle": "C–H 1.57 Å", "log10_prefactor": 12.0}, {"step": "HfCpCl3* + NH* → HfCp(NH)Cl3*", "times": "3", "rev-vdW-DF2": [-1.43, 0.6, 5.6, 6.7, 7.5], "r²SCAN+rVV10": [-1.42, 0.68, 4.7, 6.0, 6.9], "optB88-vdW": [-1.39, 0.63, 5.3, 6.5, 7.3], "RPBE": [-1.66, 0.59, 5.7, 6.8, 7.6], "bonds_at_the_saddle": "Hf–N 2.96 Å", "log10_prefactor": 12.0}, {"step": "HfCp(NH)Cl3* → HfCp(NH)Cl2* + Cl*", "times": "3", "rev-vdW-DF2": [0.04, 0.59, 6.4, 7.5, 8.3], "r²SCAN+rVV10": [-0.02, 0.62, 6.2, 7.3, 8.1], "optB88-vdW": [0.03, 0.59, 6.5, 7.6, 8.3], "RPBE": [0.22, 0.61, 6.2, 7.3, 8.1], "bonds_at_the_saddle": "Hf–Cl 4.14 Å", "log10_prefactor": 12.7}, {"step": "HfCp(NH)Cl2* → HfCpNCl2* + H*", "times": "3", "rev-vdW-DF2": [-1.5, 1.2, 3.0], "r²SCAN+rVV10": [0.27, 1.46, -0.9, 1.6, 3.4], "optB88-vdW": [0.35, 1.47, -1.1, 1.5, 3.3], "RPBE": [0.34, 1.07, 3.2, 5.0, 6.3], "bonds_at_the_saddle": "N–H 1.37 Å", "log10_prefactor": 14.5}, {"step": "HfCpNCl2* → HfCpNCl* + Cl*", "times": "3", "rev-vdW-DF2": [0.08, 11.5, 11.7, 11.8], "r²SCAN+rVV10": [-0.26, 0.09, 11.4, 11.6, 11.7], "optB88-vdW": [0.08, 11.5, 11.7, 11.8], "RPBE": [-0.48, 0.08, 11.6, 11.7, 11.8], "bonds_at_the_saddle": "Hf–Cl 3.51 Å", "log10_prefactor": 12.4}, {"step": "HfCpNCl* → HfCpN* + Cl*", "times": "3", "rev-vdW-DF2": [0.4, 0.83, 3.9, 5.5, 6.6], "r²SCAN+rVV10": [0.28, 0.69, 5.4, 6.7, 7.6], "optB88-vdW": [0.31, 0.77, 4.6, 6.0, 7.0], "RPBE": [0.17, 0.77, 4.6, 6.0, 7.0], "bonds_at_the_saddle": "Hf–Cl 3.44 Å", "log10_prefactor": 12.8}, {"step": "HfCpN* → HfN* + (Cp)*", "times": "3", "note": "Its top is the highest of several saddles.", "rev-vdW-DF2": [0.52, 0.86, 3.8, 5.3, 6.4], "r²SCAN+rVV10": [0.59, 0.92, 3.3, 4.9, 6.0], "optB88-vdW": [0.46, 0.82, 4.3, 5.8, 6.8], "RPBE": [0.77, 1.25, -0.3, 1.9, 3.5], "bonds_at_the_saddle": "Hf–C 2.98 Å", "log10_prefactor": 12.9}, {"step": "(Cp)* + H* → CpH*", "times": "3", "rev-vdW-DF2": [0.61, 1.42, -2.8, -0.2, 1.7], "r²SCAN+rVV10": [0.62, 1.52, -3.9, -1.1, 0.9], "optB88-vdW": [0.63, 1.44, -3.0, -0.4, 1.5], "RPBE": [0.65, 1.5, -3.7, -0.9, 1.0], "bonds_at_the_saddle": "C–H 1.68 Å", "log10_prefactor": 12.3}, {"step": "CpH* → CpH(g)", "times": "3", "rev-vdW-DF2": [1.72, 1.72, -0.3, 2.8, 5.0], "r²SCAN+rVV10": [2.26, 2.26, -6.1, -1.9, 1.0], "optB88-vdW": [1.93, 1.93, -2.5, 1.0, 3.5], "RPBE": [0.63, 0.63, 11.4, 12.5, 13.1], "log10_prefactor": 18.0}, {"step": "HfN* → HfN(s), as at a kink, with no saddle by assumption", "times": "3", "reaction_energy_eV": {"rev-vdW-DF2": -3.27, "r²SCAN+rVV10": -3.31, "optB88-vdW": -3.12, "RPBE": -2.89}}, {"step": "3 HfN(s) + N* → Hf3N4(s)", "reaction_energy_eV": {"rev-vdW-DF2": -1.29, "r²SCAN+rVV10": -1.35, "optB88-vdW": -1.24, "RPBE": -0.97}}, {"step": "Cl* + H* → HCl(g)", "times": "9", "note": "No minimum was found for HCl*, whose pieces stand for it.", "rev-vdW-DF2": [2.85, 2.85, -15.3, -10.0, -6.4], "r²SCAN+rVV10": [3.38, 3.38, -20.9, -14.7, -10.3], "optB88-vdW": [3.08, 3.08, -17.7, -12.1, -8.1], "RPBE": [2.63, 2.63, -12.9, -8.1, -4.7], "log10_prefactor": 15.0}]}]}, "competing_reactions": {"fastest_steps_of_each_reactant_and_ligand": {"HfCpCl3*": [{"step": "HfCpCl3* → HfCpCl2* + Cl*", "rev-vdW-DF2": [-0.01, 0.31, 9.4, 9.9, 10.3], "r²SCAN+rVV10": [-0.07, 0.32, 9.3, 9.9, 10.3], "optB88-vdW": [-0.04, 0.3, 9.5, 10.0, 10.4], "RPBE": [-0.37, 0.3, 9.5, 10.0, 10.4], "bonds_at_the_saddle": "Hf–Cl 3.34 Å", "log10_prefactor": 12.7}, {"step": "HfCpCl3* → HfCl3* + (Cp)*", "note": "Its top is the highest of several saddles.", "rev-vdW-DF2": [0.46, 0.81, 5.1, 6.5, 7.6], "r²SCAN+rVV10": [0.33, 0.84, 4.8, 6.3, 7.3], "optB88-vdW": [0.39, 0.73, 5.9, 7.2, 8.1], "RPBE": [0.44, 0.81, 5.2, 6.6, 7.6], "bonds_at_the_saddle": "Hf–C 2.35 Å", "log10_prefactor": 13.7}, {"step": "HfCpCl3* → Hf(cyclo[CCHCHCHCH])Cl3* + H*", "values": "as above"}, {"step": "HfCpCl3* → HfCpCl3(g)", "rev-vdW-DF2": [3.48, 3.48, -17.2, -10.9, -6.5], "r²SCAN+rVV10": [4.06, 4.06, -23.4, -16.0, -10.9], "optB88-vdW": [3.67, 3.67, -19.3, -12.6, -8.0], "RPBE": [1.44, 1.44, 4.5, 7.0, 8.8], "log10_prefactor": 19.7}], "(CH3)2NNH2*": [{"step": "(CH3)2NNH2* → N(CH3)2* + NH2*", "rev-vdW-DF2": [-2.49, 0.25, 11.4, 11.8, 12.1], "r²SCAN+rVV10": [-2.87, 0.29, 11.1, 11.5, 11.8], "optB88-vdW": [-2.67, 0.2, 11.9, 12.2, 12.4], "RPBE": [-2.81, 0.24, 11.5, 11.9, 12.1], "bonds_at_the_saddle": "N–N 1.72 Å", "log10_prefactor": 14.0}, {"step": "(CH3)2NNH2* → CH3N(CH3)NH* + H*", "values": "as above"}, {"step": "(CH3)2NNH2* → (CH3)2NNH2(g)", "rev-vdW-DF2": [1.43, 1.43, 3.5, 6.0, 7.7], "r²SCAN+rVV10": [1.62, 1.62, 1.4, 4.2, 6.2], "optB88-vdW": [1.54, 1.54, 2.3, 5.0, 6.8], "RPBE": [0.29, 0.29, 13.0, 13.1, 13.1], "log10_prefactor": 18.5}], "(Cp)*": [{"step": "(Cp)* → cyclo[CCHCHCHCH]* + H*", "rev-vdW-DF2": [0.37, 1.6, -3.6, -0.8, 1.1], "r²SCAN+rVV10": [0.07, 1.48, -2.3, 0.2, 2.0], "optB88-vdW": [1.56, -3.1, -0.5, 1.4], "RPBE": [0.3, 1.57, -3.2, -0.5, 1.3], "bonds_at_the_saddle": "C–H 1.68 Å", "log10_prefactor": 13.2}]}, "the_precursor_alone": {"about": "One dose and purge of the precursor on the clean face at 400 °C, in rev-vdW-DF2's simulation.", "gases_given_off_less_taken_up_per_nm2": {"HfCpCl3(g)": -1.6, "H2(g)": 0.81}, "left_on_each_nm2": {"Hf(cyclo[CCHCHCHCH])Cl3*": 1.6}, "one_of_its_routes": "HfCpCl3(g) → Hf(cyclo[CCHCHCHCH])Cl3* + 1/2 H2(g)", "steps": [{"step": "HfCpCl3(g) → HfCpCl3*", "values": "as above"}, {"step": "HfCpCl3* → Hf(cyclo[CCHCHCHCH])Cl3* + H*", "values": "as above"}, {"step": "2 H* → H2*", "times": "1/2", "values": "as above"}, {"step": "H2* → H2(g)", "times": "1/2", "values": "as above"}]}, "by_thermodynamics": {"about": "Each reactant's most favourable overall reaction by itself or with the film, whatever its rate, among the calculated solids and this network's gases, by rev-vdW-DF2's free energy at 300 °C.", "HfCpCl3": {"reaction": "HfCpCl3(g) → 1/4 HfC(s) + 7/2 C(s) + 3/4 HfCl4(g) + 5/4 CH4(g)", "electronic energy, and free energy at 200, 300 and 400 °C with each gas at 1 bar, in eV": {"rev-vdW-DF2": [-1.41, -1.97, -2.07, -2.16], "r²SCAN+rVV10": [-1.4, -1.96, -2.06, -2.15], "optB88-vdW": [-1.45, -2.01, -2.11, -2.2], "RPBE": [-1.06, -1.62, -1.72, -1.81]}, "agreement": "The functionals agree on the sign at 300 °C, where they differ by up to 0.39 eV, or 20% of its mean size."}, "(CH3)2NNH2": {"reaction": "6 HfN(s) + (CH3)2NNH2(g) → 2 Hf3N4(s) + 2 CH4(g)", "electronic energy, and free energy at 200, 300 and 400 °C with each gas at 1 bar, in eV": {"rev-vdW-DF2": [-3.54, -4.15, -4.24, -4.33], "r²SCAN+rVV10": [-4.45, -5.06, -5.15, -5.24], "optB88-vdW": [-3.92, -4.53, -4.62, -4.71], "RPBE": [-3.03, -3.64, -3.73, -3.82]}, "agreement": "The functionals agree on the sign at 300 °C, where they differ by up to 1.42 eV, or 32% of its mean size."}}, "decomposition_in_the_gas": {"method": "Single points in Gaussian bases in our DFT code, on PBE0-D3(BJ) structures, for the single steps that a search with the learned potential OrbMol-v2 found likeliest. Saddles have transition-state theory's rates, and bonds that break without one a ceiling, from rejoining at every collision. The rates are for 10 Pa of the vapour in 100 Pa of N2, and are forward ones alone, so less is lost where the products rejoin. Surfaces, chains and routes of several steps aren't counted, and can be far faster. Against 5 measured rates of silanes' and aluminium alkyls' eliminations at high pressure, the rates were off by a mean factor of 18.1 in ωB97M-V, 19.8 in PBE0-D3(BJ) and 86.0 in r²SCAN-D4. As free-energy barriers, in ωB97M-V, 8 differences between them of over 0.2 eV (0.68 on average) were 29% off, and 100% had the right sign. So ωB97M-V missed our pass mark (tenfold, with differences under 50% off and 85% right in sign). No transition metal's rate was checked, nor the slowing at low pressure. These rates aren't in the simulation.", "HfCpCl3": {"fastest_at_400_°C": "HfCpCl3 → HfCl3 + Cp", "log10 of a ceiling on the calculated channels' forward rate per second at 200, 300 and 400 °C": {"ωB97M-V": [-28.7, -20.4, -14.6], "PBE0-D3(BJ)": [-27.5, -19.4, -13.7], "r²SCAN-D4": [-26.0, -18.2, -12.7], "ωB97M(2)": [-30.4, -21.8, -15.7], "CCSD(T)": [-29.0, -20.6, -14.7]}}, "(CH3)2NNH2": {"fastest_at_400_°C": "(CH3)2NNH2 → N(CH3)2 + NH2", "log10 of a ceiling on the calculated channels' forward rate per second at 200, 300 and 400 °C": {"ωB97M-V": [-9.6, -4.9, -1.7], "PBE0-D3(BJ)": [-8.5, -4.0, -1.1], "r²SCAN-D4": [-6.3, -2.5, 0.1], "ωB97M(2)": [-10.2, -5.3, -2.0], "CCSD(T)": [-9.4, -4.7, -1.6]}}}}, "simulated_growth": {"about": "Simulated every 25 °C. Growth is the metal's atoms a nm² in the last cycle, and counts from 0.15. It's unlimited, as in chemical vapour deposition, if it's over 30 or if a dose of the precursor by itself still deposits over a quarter as much after 200 to 1,900 s of it, on the shared steps, which lack any traps or routes that this cycle's add. That deposit may then still be changing, by tenfold or more. What one reactant deposits otherwise is named at about that share, and etching is a net loss of the metal. Such rates assume an endless supply of gas. Self-limited growth needn't be saturated, since the cycle may clear the residues that stop a reactant by itself. A window is where growth is self-limited, the metal's share of the deposit is within 9 at.% of the film's, the precursor doesn't go on depositing with its residues, and no foreign solid is named. One is named only if it's favoured at the end of every dose (in unlimited growth, of the precursor's), among the elements and the incomplete set of compounds, nearly all binary, that were calculated. The face also has to hold over one atom a nm² of each of its foreign elements, even if only in whole ligands, so a solid may be favoured within a window too. Of several, the one that gains most for each of its atoms is named, though another may be more stable. Where the cycles swing, and no solid passes that test in all of them, one that passes it in over half of them is named. Here a deposit with over 7 N for 6 Hf is off the film's composition too, since Hf3N4 would otherwise count as HfN. Wherever growth passed those tests as self-limited, up to five cycles were also run with the precursor's dose 100 times as long, and likewise with that of any co-reactant with Al or Zn. The precursor's part of a deposit is its metal, and that co-reactant's is all the rest. Unless that part was then under 4.5 atoms a nm², or under 7.5 times the usual growth, whole runs followed with the dose 10 and 100 times as long, and one that swings gives its mean. A rise from one length to the next is steep if each usual dose's length adds over 0.15 atoms a nm², and over a quarter of the usual growth. Growth doesn't count as self-limited where that part passes 45 atoms a nm² (80 for the precursor on a metal, with a co-reactant of Si or B, or with one of Al or Zn where the precursor alone deposits under 0.15) with or after a steep rise, even if it then levels off. Where the hundredfold dose gave under 45, but over 13.5 and over 22.5 times the usual growth, a dose 1,000 times as long was run too, which counts only if its own rise is steep. All those runs start from the clean face, which a longer dose can poison sooner, so a rise can be missed. The amounts are given up to 400 °C, and not for the further runs. All four functionals put every checked deposition from a halide, a carbonyl or RuO4 too far uphill, by about half of its enthalpy's mean size, so a lack of growth, or etching, may be false even where they agree.", "doubt": "On a nitride the model has only some of the states through which a real cycle may run, and the metal has to lose its halogens and organic ligands before it joins the film. That can decide the outcome, so a lack of growth may be false. In rev-vdW-DF2 a deposit of another composition grows at 450 to 650 °C, which doesn't count as the film. At 450 °C the solids gain 1.3 N for each Hf. Any metal from the precursor by itself grows at this compound face's rates, though it would soon cover the face, so such growth may be false. The precursor's carbon has no sink in the model's main runs, so any that stays shuts the face, and limits the growth by assumption. A lack of deposition by the precursor alone, or a window's upper end, is therefore no sign that it's stable. In the other limit, if its carbon can also become graphite with no barrier, which may be too easy, the precursor alone first goes on depositing at 575 °C in rev-vdW-DF2. Only bare C atoms and chains become graphite, so any other fragments can jam the face, and delay that by over 100 K. Near or below the simulated amounts of NH2*, DFT's layers rebuild the face or react, so their saturation is unsure, and a real face may go on reacting.", "rev-vdW-DF2": {"outcomes": {"50 to 250 °C": "no growth of HfN", "275 to 425 °C": "no growth of HfN, with solid C favoured", "450 to 600 °C": "self-limited growth, off the film's composition, with solid C favoured", "625 °C": "self-limited growth, off the film's composition, with solid C favoured; the precursor by itself deposits more if its residues can form HfC", "650 °C": "growth, off the film's composition, with solid C favoured; the deposit rises steeply with a longer dose of HfCpCl3, to several layers; the precursor by itself deposits more if its residues can form HfC"}, "°C": [100, 150, 200, 250, 300, 350, 400], "Hf in a cycle": [0, 0, 0, 0, 0, 0, 0.029], "N in a cycle": [0, 0, 0, 0, 0, 0, 0.039], "Hf from the precursor alone, with no sink for its carbon": [0, 0, 0, 0, 0, 0, 0], "Hf from the precursor alone, if its residues can form solids, and its carbon graphite, with no barrier": [0, 0, 0, 0, 0, 0, 0], "C left in broken ligands by its first dose": [6.9, 7.2, 5.3, 7.1, 8.1, 8.1, 8.1], "at_400_°C_where_the_cycles_give_no_growth": {"left_on_each_nm2": {"HfCp(NH)Cl3*": 1.9, "Cl*": 0.82}, "most_limiting_step": "Cl* + H* → HCl(g), in the dose and purge of (CH3)2NNH2. Its barrier on the bare face is 2.85 eV. Made ten times faster both ways, it raises the growth a few cycles later from 0.029 to 0.38, the most of 57 tried that pile up no residue. Over the last 20 of 200 more cycles the mean growth is 0.39 with that haste, and 0.029 without."}}, "r²SCAN+rVV10": {"outcomes": {"50 to 200 °C": "no growth of HfN", "225 to 500 °C": "no growth of HfN, with solid C favoured", "525 to 650 °C": "self-limited growth, off the film's composition, with solid C favoured"}, "°C": [100, 150, 200, 250, 300, 350, 400], "Hf in a cycle": [0, 0, 0, 0, 0, 0, 0], "N in a cycle": [0, 0, 0, 0, 0, 0, 0], "Hf from the precursor alone, with no sink for its carbon": [0, 0, 0, 0, 0, 0, 0], "Hf from the precursor alone, if its residues can form solids, and its carbon graphite, with no barrier": [0, 0, 0, 0, 0, 0, 0], "C left in broken ligands by its first dose": [8.0, 7.7, 7.0, 8.0, 8.1, 8.1, 8.1], "at_400_°C_where_the_cycles_give_no_growth": {"left_on_each_nm2": {"HfCp(NH)Cl3*": 2.2, "NH*": 1.5, "Cl*": 0.33, "NH2*": 0.11}, "most_limiting_step": "The face is still slowly filling with C, of which the doses remove less than they bring."}}, "optB88-vdW": {"outcomes": {"50 to 225 °C": "no growth of HfN", "250 to 425 °C": "no growth of HfN, with solid C favoured", "450 to 575 °C": "self-limited growth, off the film's composition, with solid C favoured", "600 to 650 °C": "self-limited growth, off the film's composition, with solid C favoured; the precursor by itself deposits more if its residues can form HfC"}, "°C": [100, 150, 200, 250, 300, 350, 400], "Hf in a cycle": [0, 0, 0, 0, 0, 0, 0.014], "N in a cycle": [0, 0, 0, 0, 0, 0, 0.019], "Hf from the precursor alone, with no sink for its carbon": [0, 0, 0, 0, 0, 0, 0], "Hf from the precursor alone, if its residues can form solids, and its carbon graphite, with no barrier": [0, 0, 0, 0, 0, 0, 0], "C left in broken ligands by its first dose": [7.5, 5.6, 6.1, 8.0, 8.1, 8.1, 8.1], "at_400_°C_where_the_cycles_give_no_growth": {"left_on_each_nm2": {"HfCp(NH)Cl3*": 1.9, "Cl*": 1.1, "NH*": 0.091}, "most_limiting_step": "Cl* + H* → HCl(g), in the dose and purge of (CH3)2NNH2. Its barrier on the bare face is 3.08 eV. Made ten times faster both ways, it raises the growth a few cycles later from 0.014 to 0.13, the most of 51 tried that pile up no residue. Over the last 20 of 200 more cycles the mean growth is 0.13 with that haste, and 0.014 without."}}, "RPBE": {"outcomes": {"50 to 200 °C": "no growth of HfN", "225 to 500 °C": "no growth of HfN, with solid C favoured", "525 °C": "self-limited growth, off the film's composition, with solid C favoured", "550 °C": "self-limited growth, off the film's composition", "575 to 650 °C": "self-limited growth, off the film's composition; the precursor by itself deposits more if its residues can form HfC"}, "°C": [100, 150, 200, 250, 300, 350, 400], "Hf in a cycle": [0, 0, 0, 0, 0, 0, 0.0069], "N in a cycle": [0.012, 0, 0, 0, 0, 0.0057, 0.0092], "Hf from the precursor alone, with no sink for its carbon": [0, 0, 0, 0, 0, 0, 0], "Hf from the precursor alone, if its residues can form solids, and its carbon graphite, with no barrier": [0, 0, 0, 0, 0, 0, 0], "C left in broken ligands by its first dose": [0.0073, 0.05, 0.67, 1.4, 2.0, 3.6], "at_400_°C_where_the_cycles_give_no_growth": {"left_on_each_nm2": {"Cl*": 3.7, "cyclo[CCHCHCHCH]*": 0.61, "NH*": 0.34}, "most_limiting_step": "The face is still slowly filling with Cl, of which the doses remove less than they bring."}}, "rev-vdW-DF2, if every adsorbate crowds every other": {"50 to 325 °C": "no growth of HfN", "350 to 550 °C": "self-limited growth, off the film's composition", "575 to 600 °C": "self-limited growth, off the film's composition, with solid C favoured", "625 to 650 °C": "self-limited growth, off the film's composition, with solid C favoured; the precursor by itself deposits more if its residues can form HfC"}, "rev-vdW-DF2, if a metal atom can join or leave the film with one halogen, as at a kink": {"50 to 250 °C": "no growth of HfN", "275 to 425 °C": "no growth of HfN, with solid C favoured", "450 to 575 °C": "self-limited growth, off the film's composition, with solid C favoured", "600 to 625 °C": "self-limited growth, off the film's composition, with solid C favoured; the precursor by itself deposits more if its residues can form HfC", "650 °C": "growth, off the film's composition, with solid C favoured; the deposit rises steeply with a longer dose of HfCpCl3, to several layers; the precursor by itself deposits more if its residues can form HfC"}}, "one_simulated_cycle": {"about": "Cycle 19 of rev-vdW-DF2's simulation at 450 °C, on each nm². Only the largest amounts are given.", "doses": [{"dose": "HfCpCl3", "gases_given_off_less_taken_up": {"HfCpCl3(g)": -0.34, "H2(g)": 0.2, "HCN(g)": 0.034, "HfCl4(g)": 0.032, "N2(g)": 0.016, "HCl(g)": 0.0087}, "left_after_its_purge": {"Cl*": 3.0, "HfCp(NH)Cl3*": 0.6, "Hf(cyclo[CCHCHCHCH])Cl3*": 0.39, "cyclo[CCHCHCHCH]*": 0.25}, "change_in_solids": {}}, {"dose": "(CH3)2NNH2", "gases_given_off_less_taken_up": {"(CH3)2NNH2(g)": -450000, "CH3NCH2(g)": 440000, "NH3(g)": 330000, "H2(g)": 170000, "N2(g)": 56000, "HCN(g)": 3100, "CH2NH(g)": 2600}, "left_after_its_purge": {"Cl*": 3.0, "HfCp(NH)Cl3*": 0.66, "cyclo[CCHCHCHCH]*": 0.21}, "change_in_solids": {"Hf3N4(s)": 0.093}}]}, "simulated_window_up_to_400_°C": {"rev-vdW-DF2": "none", "r²SCAN+rVV10": "none", "optB88-vdW": "none", "RPBE": "none", "agreement": "No functional has one.", "rev-vdW-DF2, if every adsorbate crowds every other": "none", "rev-vdW-DF2, if the steps whose tops weren't found have no barrier": "none", "rev-vdW-DF2, if a metal atom can join or leave the film with one halogen, as at a kink": "none"}}